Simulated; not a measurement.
{"material": "A free film of monoclinic (P2₁/c) Hf0.5Zr0.5O2 with (001) faces, 6 layers of cations thick, in a 2×1 cell, at its crystal's own lattice, bare, doped with 1 × (2 Dy for Hf and 1 O vacancy) in the cell", "series": ["A free film of Hf0.5Zr0.5O2, 6 layers of cations thick, with 4 in each, at its crystal's own lattice, doped with 1 × (2 Dy for Hf and 1 O vacancy) in the cell. What changes is the phase and its face.", "A free film of monoclinic (P2₁/c) Hf0.5Zr0.5O2 with (001) faces, 6 layers of cations thick, in a 2×1 cell, at its crystal's own lattice, bare, doped with 1 × (a dopant's neutral group) in the cell. What changes is the dopant.", "A free film of a compound in the phase monoclinic (P2₁/c) with (001) faces, 6 layers of cations thick, in a 2×1 cell, at its crystal's own lattice, bare, doped with 1 × (2 Dy for the host's cation and 1 O vacancy) in the cell. What changes is the compound."], "method": "Plane-wave PAW DFT in VASP 6.6.1, with static nuclei and a 600 eV cutoff, on a neutral periodic film of Zr12Hf10Dy2O47 with 14 Å of vacuum and a dipole correction. It was cut from the crystal's r²SCAN+rVV10 structure (indexed on a cell of 5.109, 5.208 and 5.269 Å at 90.0°, 99.2° and 90.0°), with a face of 10.217 × 5.208 Å at 90.0°. Hf and Zr fill alternate planes, which cross the film. The 4f shell of Dy is held in the core. Energies are on a 1×2 k-mesh that is shifted off Γ. Levels are on a 1×2 one with Γ, which can miss a band's edge, and so are HSE06's energies, as differences from r²SCAN+rVV10's. One-shot HSE06 is HSE06's energy and levels on r²SCAN+rVV10's orbitals, without self-consistency. There is no vibrational energy, substrate or electrode. The cell has 24 cation sites, 4 in each layer, so the dopants aren't dilute. At each depth the learned potential PET-MAD, with an electrostatic term of ours, searched their sites and surroundings, from the undoped film's r²SCAN+rVV10 structure. The dopants stay in the named layers of cations, or for an anion beside them, and anything that only balances their charge may lie about a layer further. The middle is only 2 layers under a face's, so it isn't the bulk. It is both central layers, which dopants may share, so the sign of the vacuum's step there can depend on which the search took. A dopant may also take a Zr's place, and that Zr then takes a nearby Hf's in its layer. r²SCAN+rVV10 relaxed the lowest few, with every atom free and steps from PET-MAD, and the other functionals' values are single points on the lowest that keeps the phase, or failing that the lowest. For the solution energy the undoped film takes up 2 cations of bixbyite Dy2O3 and gives off 2 cations of monoclinic HfO2. By our own mark, a doped film keeps its phase if the bonds of the half of its cations that lie furthest from the dopants are, as vectors, within 0.16 Å of the undoped film's on average.", "known_errors": ["r²SCAN+rVV10's segregation energies, against 4 estimated from annealed surfaces (Y in ZrO2 and Al2O3, Ca in MgO and Mg in Al2O3): 143% off on average (our mark is 50%), and 3 are too large in size; 4 of 4 have the right sign. This missed our marks. Their trends across dopants, and the solution energies, are unchecked.", "The crystals' ionisation energies in HSE06, one-shot or self-consistent, against 9 from photoemission on oxides and GaN: 7% off on average (our mark is 10%), and 3 are too large in size; the changes between them are 71% off (mark 50%), and 24 of 27 go the right way. This missed our marks.", "A search with twice the effort, from another seed, found a lower form, by over 0.05 eV a cell, in 3 of 35 of the dopants' depths that keep their phase. The largest gain was 1.05 eV a cell, or 70% of their mean solution energy.", "In PBEsol, Quantum ESPRESSO's energies for each area differ from VASP's by 1.1% on average, in 82 of our bare films.", "On average over the 306 of our bare Hf0.5Zr0.5O2 films that had both, one-shot HSE06 differs from self-consistent HSE06 by 0.2% in the energy for each area, +0.05 eV (+0.6%) in the ionisation energy and +0.13 eV (+2.4%) in the gap.", "A dopant's own empty level may be further off. One-shot gaps are wider than self-consistent ones by 10% in TiO2, 32% in CeO2, and within 5% of them in our other compounds that had both.", "A doped film often has several nearly tied forms, and which is lowest can change the vacuum's step by 1 eV, or as much as its whole size."], "doubts": ["Some of these results are doubtful; see the notes after them."], "thickness_at_the_crystal's_density_nm": 1.56, "segregation_energy_eV_per_Dy": {"about": "The film's energy with the dopants there, over that with them in its middle.", "in the top layer": {"r²SCAN+rVV10": -0.751, "r²SCAN": -0.691, "PBEsol": -0.777, "LDA": -0.944, "one-shot HSE06": -0.709, "methods_agree_on_the_sign": "yes"}, "in the second layer": {"r²SCAN+rVV10": -0.666, "r²SCAN": -0.686, "PBEsol": -0.751, "LDA": -0.76, "one-shot HSE06": -0.788, "methods_agree_on_the_sign": "yes"}}, "about_the_edges": "Against the vacuum beside each face. The film's own edges are its last filled and first empty levels, wherever in the film they lie.", "the_undoped_film's_own_edges_eV": {"r²SCAN+rVV10": {"top": {"ionisation_energy": 7.33, "electron_affinity": 3.25}, "bottom": {"ionisation_energy": 7.81, "electron_affinity": 3.73}, "gap": 4.08}, "one-shot HSE06": {"top": {"ionisation_energy": 8.1, "electron_affinity": 2.8}, "bottom": {"ionisation_energy": 8.58, "electron_affinity": 3.28}, "gap": 5.3}}, "about_the_sites": "Coordinations are Hoppe's effective ones, with their weighted bond lengths, and charges are Bader's. A vacancy's place is the undoped film's O site that is left over when the others are paired with the doped film's anions. Those often move so that two or more sites share the vacancy, and another of them, a few Å away, could then as well have been given.", "with_the_dopants": {"in the top layer": {"search": "PET-MAD relaxed 805 starts, of which 0 left the phase, and r²SCAN+rVV10 relaxed 3. Of PET-MAD's starts, 9 came from the forms that like dopants or hosts take. The others ended +0.14 and +0.18 eV from this one.", "r²SCAN+rVV10_change_in_the_bonds_far_from_them_A": 0.03, "that_change_in_each_layer_from_the_top_A": [0.67, 0.18, 0.07, 0.03, 0.02, 0.02], "solution_energy_eV_per_Dy": {"r²SCAN+rVV10": -0.222, "r²SCAN": -0.127, "PBEsol": -0.234, "LDA": -0.431, "one-shot HSE06": -0.104, "methods_agree_on_the_sign": "yes"}, "change_from_the_undoped_film_in_the_top's_vacuum_over_the_bottom's_eV": {"r²SCAN": -0.66, "PBEsol": -0.64, "LDA": -0.62}, "the_film's_own_edges_eV": {"r²SCAN+rVV10": {"top": {"ionisation_energy": 6.7, "electron_affinity": 2.63}, "bottom": {"ionisation_energy": 7.82, "electron_affinity": 3.76}, "gap": 4.07}, "one-shot HSE06": {"top": {"ionisation_energy": 7.46, "electron_affinity": 2.36}, "bottom": {"ionisation_energy": 8.59, "electron_affinity": 3.48}, "gap": 5.11}}, "r²SCAN+rVV10_sites": [{"what": "Dy", "depth_under_the_top_layer_A": 0.01, "coordination": 4.4, "bond_A": 2.181, "bader_charge_e": 2.09}, {"what": "Dy", "depth_under_the_top_layer_A": 0.39, "distances_to_those_before_A": [4.11], "coordination": 4.9, "bond_A": 2.236, "bader_charge_e": 2.07}, {"what": "O vacancy", "depth_under_the_top_layer_A": -1.17, "distances_to_those_before_A": [2.26, 3.05]}]}, "in the second layer": {"search": "PET-MAD relaxed 892 starts, of which 2 left the phase, and r²SCAN+rVV10 relaxed 5. Of PET-MAD's starts, 31 came from the forms that like dopants or hosts take. The others ended +1.23, +1.29, +1.29 and +1.34 eV from this one.", "r²SCAN+rVV10_change_in_the_bonds_far_from_them_A": 0.03, "that_change_in_each_layer_from_the_top_A": [0.92, 0.49, 0.11, 0.05, 0.02, 0.02], "solution_energy_eV_per_Dy": {"r²SCAN+rVV10": -0.136, "r²SCAN": -0.122, "PBEsol": -0.209, "LDA": -0.247, "one-shot HSE06": -0.183, "methods_agree_on_the_sign": "yes"}, "change_from_the_undoped_film_in_the_top's_vacuum_over_the_bottom's_eV": {"r²SCAN+rVV10": -0.01, "r²SCAN": 0.0, "PBEsol": -0.01, "LDA": 0.0}, "the_film's_own_edges_eV": {"r²SCAN+rVV10": {"top": {"ionisation_energy": 7.64, "electron_affinity": 3.31}, "bottom": {"ionisation_energy": 8.12, "electron_affinity": 3.8}, "gap": 4.32}, "one-shot HSE06": {"top": {"ionisation_energy": 8.39, "electron_affinity": 2.88}, "bottom": {"ionisation_energy": 8.87, "electron_affinity": 3.36}, "gap": 5.51}}, "r²SCAN+rVV10_sites": [{"what": "Dy", "depth_under_the_top_layer_A": 2.33, "coordination": 6.3, "bond_A": 2.304, "bader_charge_e": 2.17}, {"what": "Dy", "depth_under_the_top_layer_A": 2.43, "distances_to_those_before_A": [4.79], "coordination": 5.6, "bond_A": 2.26, "bader_charge_e": 2.1}, {"what": "O vacancy", "depth_under_the_top_layer_A": -0.98, "distances_to_those_before_A": [4.76, 3.8]}]}, "in the middle": {"search": "PET-MAD relaxed 827 starts, of which 301 left the phase, and r²SCAN+rVV10 relaxed 3. Of PET-MAD's starts, 31 came from the forms that like dopants or hosts take. The others ended +0.00 and +0.08 eV from this one.", "r²SCAN+rVV10_change_in_the_bonds_far_from_them_A": 0.14, "that_change_in_each_layer_from_the_top_A": [0.05, 0.08, 0.17, 0.46, 0.48, 0.29], "solution_energy_eV_per_Dy": {"r²SCAN+rVV10": 0.53, "r²SCAN": 0.564, "PBEsol": 0.543, "LDA": 0.513, "one-shot HSE06": 0.605, "methods_agree_on_the_sign": "yes"}, "change_from_the_undoped_film_in_the_top's_vacuum_over_the_bottom's_eV": {"PBEsol": 0.56, "LDA": 0.57}, "the_film's_own_edges_eV": {"r²SCAN+rVV10": {"top": {"ionisation_energy": 7.36, "electron_affinity": 4.08}, "bottom": {"ionisation_energy": 7.2, "electron_affinity": 3.93}, "gap": 3.27}, "one-shot HSE06": {"top": {"ionisation_energy": 8.13, "electron_affinity": 3.65}, "bottom": {"ionisation_energy": 7.97, "electron_affinity": 3.49}, "gap": 4.48}}, "r²SCAN+rVV10_sites": [{"what": "Dy", "depth_under_the_top_layer_A": 7.93, "coordination": 6.9, "bond_A": 2.325, "bader_charge_e": 2.14}, {"what": "Dy", "depth_under_the_top_layer_A": 8.15, "distances_to_those_before_A": [4.9], "coordination": 5.7, "bond_A": 2.259, "bader_charge_e": 2.11}, {"what": "O vacancy", "depth_under_the_top_layer_A": 9.32, "distances_to_those_before_A": [4.3, 2.2]}]}}, "r²SCAN+rVV10_structure_with_the_dopants_in_the_top_layer": {"cell_A": [[10.217, 0.0, 0.0], [0.0, 5.208, 0.0], [0.0, 0.0, 29.4]], "fractional_positions": {"O": "0.7129 0.6735 0.7621; 0.9401 0.1778 0.7520; 0.5781 0.1286 0.7421; 0.4179 0.6146 0.7154; 0.9185 0.7215 0.6987; 0.2332 0.2533 0.6829; 0.7428 0.2614 0.6775; 0.1992 0.7689 0.6734; 0.6824 0.7690 0.6706; 0.4984 0.2978 0.6560; 0.9983 0.3081 0.6522; 0.4538 0.8427 0.6242; 0.9673 0.8159 0.6104; 0.2735 0.2559 0.5938; 0.7780 0.2707 0.5894; 0.2329 0.7428 0.5841; 0.7301 0.7589 0.5826; 0.5454 0.1915 0.5646; 0.0479 0.1902 0.5632; 0.5032 0.6869 0.5269; 0.0071 0.6902 0.5221; 0.3180 0.2468 0.5047; 0.8185 0.2504 0.5018; 0.2735 0.7611 0.4953; 0.7741 0.7605 0.4927; 0.5866 0.3132 0.4756; 0.0881 0.3125 0.4747; 0.5557 0.8075 0.4333; 0.0520 0.8085 0.4309; 0.3596 0.2568 0.4159; 0.8590 0.2621 0.4140; 0.3169 0.7461 0.4072; 0.8179 0.7574 0.4022; 0.1241 0.2071 0.3868; 0.6227 0.2281 0.3860; 0.1235 0.7404 0.3365; 0.6196 0.7817 0.3344; 0.8925 0.2633 0.3287; 0.3767 0.1858 0.3277; 0.3798 0.6959 0.3228; 0.8756 0.7684 0.3116; 0.1634 0.2929 0.2947; 0.6566 0.3395 0.2931; 0.1058 0.7936 0.2463; 0.3935 0.8499 0.2420; 0.6732 0.8369 0.2407; 0.9036 0.2893 0.2379", "Zr": "0.7923 0.9743 0.7295; 0.6041 0.4851 0.7186; 0.3334 0.5347 0.6420; 0.8433 0.5569 0.6388; 0.3827 0.9655 0.5527; 0.8882 0.9655 0.5491; 0.4270 0.5472 0.4624; 0.9286 0.5444 0.4597; 0.4704 0.9593 0.3727; 0.9746 0.9649 0.3696; 0.0119 0.5201 0.2768; 0.5367 0.6556 0.2730", "Dy": "0.0634 0.4478 0.7170; 0.3991 0.0187 0.7040", "Hf": "0.1239 0.0404 0.6279; 0.6324 0.0580 0.6248; 0.1660 0.4611 0.5369; 0.6686 0.4639 0.5360; 0.2089 0.0435 0.4477; 0.7110 0.0551 0.4464; 0.2563 0.4484 0.3583; 0.7441 0.4826 0.3564; 0.2506 0.9380 0.2841; 0.7884 0.0741 0.2737"}}, "notes_on_the_results": {"doubts": ["With the host's own atoms put back, the film with the dopants in the second layer relaxes in PET-MAD to 0.72 eV over the undoped film, so its values probably include a lasting rearrangement of the host.", "With the dopants in the second layer, the O vacancy has ended at or partly at the top face, so the values there include its own segregation."]}, "run_times": ["a crystal's r²SCAN+rVV10 relaxation in VASP, with steps from PET-MAD, 7 runs (12 to 24 atoms): 246 to 776 s each on 16 vCPUs (AMD EPYC, Intel Xeon).", "a search of the faces with the learned potential PET-MAD, 4 runs (36 to 72 atoms): 219 to 600 s each on 16 vCPUs (AMD EPYC, Intel Xeon).", "a film's r²SCAN+rVV10 relaxation in VASP, with steps from PET-MAD, 15 runs (36 to 72 atoms): 715 to 1,484 s each on 16 vCPUs (AMD EPYC, Intel Xeon).", "a search of the dopants' sites with the learned potential PET-MAD, 12 runs (71 atoms): 211 to 632 s each on 32 vCPUs (AMD EPYC, Intel Xeon).", "a search of the dopants' sites with the learned potential PET-MAD, 14 runs (71 atoms): 22 to 176 s each on 8 vCPUs (AMD EPYC, Intel Xeon).", "a film's single points in VASP, in r²SCAN+rVV10, r²SCAN, PBEsol and the LDA, with Bader's charges by critic2, 4 runs (71 to 72 atoms): 1,542 to 2,049 s each on 16 vCPUs (AMD EPYC).", "a film's one-shot HSE06 single point in VASP, after one in r²SCAN+rVV10, 4 runs (71 to 72 atoms): 1,168 to 1,412 s each on 16 vCPUs (AMD EPYC, Intel Xeon).", "a crystal's single points in VASP, in r²SCAN+rVV10, r²SCAN, PBEsol and the LDA, with Bader's charges by critic2 (24 atoms): 379 s on 8 vCPUs (AMD EPYC).", "a crystal's one-shot HSE06 single point in VASP, after one in r²SCAN+rVV10, 2 runs (24 to 40 atoms): 148 to 562 s each on 16 vCPUs (AMD EPYC).", "a crystal's r²SCAN+rVV10 relaxation in VASP, with steps from PET-MAD (40 atoms): 1,267 s on 32 vCPUs (AMD EPYC).", "a crystal's single points in VASP, in r²SCAN+rVV10, r²SCAN, PBEsol and the LDA, with Bader's charges by critic2 (40 atoms): 959 s on 32 vCPUs (AMD EPYC).", "a crystal's single points in VASP, in r²SCAN+rVV10, r²SCAN, PBEsol and the LDA, with Bader's charges by critic2 (12 atoms): 176 s on 16 vCPUs (AMD EPYC).", "a crystal's one-shot HSE06 single point in VASP, after one in r²SCAN+rVV10 (12 atoms): 135 s on 8 vCPUs (AMD EPYC)."]}